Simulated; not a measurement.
{"material": "amorphous SiO₂/largely crystalline HfO₂ with an oxide layer of 75% Ra and 25% Ta", "family": "dipole layers between amorphous silica and largely crystalline hafnia", "design": {"dopant": "Ra", "codopant": "Ta", "share": 25}, "added_cations_1e14_per_cm2": {"Ra": 5.44, "Ta": 1.81}, "method": "Learned potentials made this structure. NEP89 quenched the two films, and PET-MAD relaxed them, and then, with every mass set to 25 u, melted the middle of the stack at 5000 K, held it at 3200 K for 4.5 ps, cooled it to 1400 K in 9 ps and then to 100 K, and relaxed it. r²SCAN at 500 eV (PAW, Γ point, dipole correction) then relaxed it for up to 12 steps, towards 0.12 eV/Å. Atoms tagged 0 stayed where the potentials put them, and those tagged 2 moved as one body. The undoped stacks' and crystalline oxides' values were calculated beforehand in the DFT code, with the same PAW files. A threshold shift is the vacuum step of a blank, which is the same stack with a layer of HfO₂, less this stack's.", "check_against_measurements": "This method missed its check: for six elements, differences between mean shifts were 0.32 V off, where 0.25 was allowed and predicting no change gives 0.44. That supports a large change's direction, and not its size. The other quantities are unchecked. No measured shift was compared for Ra.", "limits": "There is no silicon channel, gate metal or fixed charge, and the layer was put at the interface by hand. The potentials have no explicit long-range electrostatics. PET-MAD's energies favour large dipoles more than r²SCAN's do, so it probably exaggerates differences between layers. The slab's free faces can set its gap. The melt's height is fixed by an assumed volume for each oxide, which the added thickness mostly repeats.", "note": "This is one small glass. Its step scatters from glass to glass by 0.6 to 1.2 V, depending on the layer, so only the mean of many is a prediction. A state's shares are as the DFT code divides it among the atoms, and another division would give other shares.", "zero_of_the_shifts": "The blank only adds HfO₂ to HfO₂, which should shift nothing, yet its vacuum step lies 0.26 ± 0.05 V from that of the stack with no layer, for an unknown cause. So the zero of these shifts is unsure by about that much, and those from the blank were mostly more negative than the measured ones.", "threshold_shift_of_all_cells_V": {"mean": -0.951, "standard_error": 0.089, "cells": 128, "mean_from_the_stack_with_no_layer": -0.686}, "r2SCAN": {"vacuum_step_hafnia_less_silica_eV": 0.166, "slab_gap_eV": 3.248, "highest_filled_state_shares": {"Si": 0.0, "O": 0.88, "Hf": 0.0, "Ra": 0.11, "Ta": 0.0}, "lowest_empty_state_shares": {"Si": 0.25, "O": 0.7, "Hf": 0.01, "Ra": 0.04, "Ta": 0.01}, "threshold_shift_V": -2.079, "largest_force_left_eV_per_angstrom": 0.109, "dopants": {"Ra": {"effective_coordination_number": 5.28, "oxygen_bond_angstrom": 2.755, "share_of_its_oxygens_on_Si": 0.25, "share_of_its_oxygens_on_Hf": 0.65}, "Ta": {"effective_coordination_number": 4.22, "oxygen_bond_angstrom": 1.891, "share_of_its_oxygens_on_Si": 0.0, "share_of_its_oxygens_on_Hf": 0.78}}, "Si_O_Si_bridges": 44, "oxygens_on_one_Si": 7, "O_O_bonds": 0}, "structure_from_the_learned_potentials": {"cell_angstrom": [10.5, 10.5, 30.0], "elements": "Si Si O O O O Si Si O Si Si Si O O Si O O O O O Si Si Si O Si Si O O Si Si O Si O O O O O Si Si O O O O O O O O O O O Si O Si O O O Si O O O Si O O O O O O O O Si Si O O O O O O O O Hf Hf O Hf Hf O O Hf O O Hf Hf O O O Hf O O O O O O O Hf O O Hf Hf Hf Hf O O Hf Hf O O O Hf Hf O O O O O O Hf O O Hf Hf O O O O Hf O O Hf O O O Hf O Hf O Ra Ra O Ra O Ra O O O Ta Ta O O O O O O Ra Ra", "tags": "0101000101110111110101010110000011101111000110111011010110100001100110101222221122222221122112121212111111122221122122211121221212122111112211111111111111111111111", "positions_angstrom": [[0.085, 1.847, 6.293], [1.7, 6.566, 9.961], [5.733, 1.923, 8.955], [0.026, 1.978, 12.187], [9.48, 2.924, 5.661], [9.494, 8.159, 6.232], [8.336, 3.964, 6.288], [0.371, 9.18, 9.822], [6.788, 7.422, 6.003], [10.098, 4.872, 10.617], [6.914, 1.482, 9.93], [3.293, 4.23, 11.065], [6.843, 3.628, 5.714], [0.07, 4.687, 12.182], [4.492, 8.288, 11.444], [1.46, 10.098, 10.595], [5.039, 6.87, 12.049], [7.901, 9.918, 12.535], [8.656, 5.58, 6.184], [4.884, 4.298, 11.657], [0.212, 9.227, 6.584], [6.523, 9.441, 13.42], [4.4, 2.756, 8.56], [7.026, 4.918, 12.368], [8.275, 7.118, 6.664], [7.744, 6.771, 9.76], [9.395, 9.623, 10.293], [4.267, 8.167, 5.221], [3.259, 9.254, 5.972], [3.869, 7.798, 8.34], [1.657, 8.867, 5.86], [5.261, 3.991, 5.975], [4.35, 9.605, 17.381], [8.918, 5.939, 10.492], [0.538, 9.367, 13.048], [4.216, 2.88, 5.35], [0.64, 7.676, 10.517], [1.882, 9.706, 12.145], [5.881, 5.677, 11.471], [3.5, 3.36, 9.746], [1.594, 2.156, 5.744], [10.28, 0.24, 6.097], [2.362, 7.375, 8.768], [4.575, 8.146, 9.803], [2.865, 5.783, 10.833], [8.092, 7.309, 8.285], [8.351, 1.548, 9.242], [2.386, 0.475, 13.006], [6.4, 5.845, 9.945], [3.715, 9.208, 7.542], [6.323, 3.405, 12.428], [7.481, 7.985, 10.785], [5.203, 6.975, 5.9], [6.814, 2.428, 11.264], [8.313, 3.641, 7.869], [5.368, 9.4, 12.2], [7.937, 9.539, 10.964], [0.012, 2.103, 7.894], [0.766, 5.307, 9.584], [4.516, 6.73, 7.34], [3.172, 1.799, 6.02], [5.078, 5.465, 5.275], [3.427, 1.845, 7.632], [4.57, 5.781, 17.383], [9.704, 3.43, 10.127], [3.462, 0.288, 5.464], [4.916, 3.97, 7.587], [1.212, 0.497, 15.794], [6.806, 10.411, 10.218], [9.313, 2.744, 8.762], [0.84, 3.278, 12.71], [0.502, 9.185, 8.202], [2.858, 0.737, 19.09], [4.35, 4.306, 22.966], [1.873, 2.55, 24.724], [4.682, 6.055, 24.778], [9.932, 2.548, 24.778], [1.873, 6.053, 24.724], [5.382, 1.123, 19.494], [9.521, 9.456, 19.333], [3.239, 9.552, 23.251], [7.122, 9.554, 24.722], [5.827, 7.801, 24.352], [0.576, 4.297, 24.353], [4.35, 0.803, 22.967], [1.822, 7.803, 22.765], [0.575, 7.799, 24.352], [0.403, 2.76, 20.421], [5.759, 6.066, 20.896], [0.578, 0.798, 24.354], [8.49, 9.551, 23.25], [8.149, 0.679, 19.141], [3.036, 6.039, 21.136], [9.602, 0.8, 22.966], [3.974, 2.54, 19.189], [7.072, 7.799, 22.765], [8.224, 4.115, 19.03], [1.873, 9.55, 24.724], [2.933, 9.596, 21.069], [7.124, 6.054, 24.725], [2.767, 4.476, 19.028], [9.368, 9.636, 17.146], [7.057, 4.473, 20.665], [3.881, 4.452, 14.989], [5.386, 4.0, 19.524], [1.562, 7.829, 20.578], [1.644, 4.43, 20.712], [3.239, 6.054, 23.251], [5.825, 0.801, 24.353], [4.681, 9.551, 24.778], [7.12, 2.55, 24.722], [4.271, 9.553, 19.362], [0.367, 0.851, 13.81], [9.933, 6.049, 24.776], [1.822, 4.302, 22.768], [3.668, 2.85, 17.214], [8.489, 2.548, 23.252], [8.49, 6.049, 23.25], [4.679, 2.555, 24.779], [8.211, 7.948, 19.021], [2.965, 2.56, 21.037], [9.267, 0.894, 15.022], [9.6, 4.297, 22.967], [7.946, 2.512, 21.062], [3.239, 2.554, 23.25], [7.072, 0.801, 22.766], [0.182, 0.75, 18.782], [5.824, 4.303, 24.354], [9.243, 2.394, 19.324], [7.07, 4.303, 22.768], [8.234, 6.059, 21.125], [1.822, 0.804, 22.766], [9.6, 7.8, 22.964], [6.96, 7.749, 20.606], [8.258, 9.517, 21.112], [5.733, 9.467, 20.846], [6.892, 0.6, 20.714], [3.045, 7.765, 19.181], [4.351, 7.803, 22.964], [9.932, 9.549, 24.777], [1.57, 0.778, 20.588], [0.408, 9.61, 20.87], [4.342, 6.079, 19.472], [5.531, 7.75, 19.071], [2.244, 8.458, 16.571], [6.711, 8.602, 16.653], [6.015, 10.394, 14.579], [9.29, 7.044, 13.761], [9.449, 2.523, 17.287], [9.88, 5.957, 17.953], [0.526, 8.194, 18.797], [8.312, 6.094, 15.923], [1.694, 5.756, 16.487], [3.23, 4.696, 16.634], [10.097, 0.796, 16.731], [6.945, 8.005, 13.996], [6.091, 2.877, 13.856], [1.002, 2.876, 14.254], [2.966, 8.491, 11.977], [2.356, 3.475, 12.09], [0.547, 6.026, 20.475], [4.001, 1.51, 14.831], [6.977, 4.063, 16.197]]}, "structure_after_r2SCAN": {"cell_angstrom": [10.5, 10.5, 30.0], "elements": "Si Si O O O O Si Si O Si Si Si O O Si O O O O O Si Si Si O Si Si O O Si Si O Si O O O O O Si Si O O O O O O O O O O O Si O Si O O O Si O O O Si O O O O O O O O Si Si O O O O O O O O Hf Hf O Hf Hf O O Hf O O Hf Hf O O O Hf O O O O O O O Hf O O Hf Hf Hf Hf O O Hf Hf O O O Hf Hf O O O O O O Hf O O Hf Hf O O O O Hf O O Hf O O O Hf O Hf O Ra Ra O Ra O Ra O O O Ta Ta O O O O O O Ra Ra", "tags": "0101000101110111110101010110000011101111000110111011010110100001100110101222221122222221122112121212111111122221122122211121221212122111112211111111111111111111111", "positions_angstrom": [[0.085, 1.847, 6.293], [1.719, 6.56, 9.972], [5.733, 1.923, 8.955], [0.122, 1.963, 12.17], [9.48, 2.924, 5.661], [9.494, 8.159, 6.232], [8.336, 3.964, 6.288], [0.399, 9.176, 9.832], [6.788, 7.422, 6.003], [10.151, 4.845, 10.624], [6.922, 1.46, 9.922], [3.337, 4.242, 11.065], [6.843, 3.628, 5.714], [0.128, 4.67, 12.178], [4.536, 8.265, 11.42], [1.518, 10.077, 10.565], [5.073, 6.838, 12.012], [7.935, 9.902, 12.519], [8.656, 5.58, 6.184], [4.928, 4.272, 11.637], [0.212, 9.227, 6.584], [6.56, 9.388, 13.385], [4.4, 2.756, 8.56], [7.073, 4.87, 12.368], [8.275, 7.118, 6.664], [7.794, 6.753, 9.772], [9.424, 9.645, 10.266], [4.267, 8.167, 5.221], [3.259, 9.254, 5.972], [3.869, 7.798, 8.34], [1.657, 8.867, 5.86], [5.261, 3.991, 5.975], [4.357, 9.741, 17.38], [8.974, 5.917, 10.482], [0.607, 9.367, 13.019], [4.216, 2.88, 5.35], [0.64, 7.66, 10.505], [1.949, 9.705, 12.128], [5.932, 5.64, 11.481], [3.512, 3.388, 9.724], [1.594, 2.156, 5.744], [10.28, 0.24, 6.097], [2.362, 7.375, 8.768], [4.617, 8.124, 9.769], [2.904, 5.792, 10.822], [8.092, 7.309, 8.285], [8.344, 1.546, 9.201], [2.497, 0.451, 12.982], [6.46, 5.817, 9.953], [3.715, 9.208, 7.542], [6.367, 3.355, 12.447], [7.545, 7.969, 10.782], [5.203, 6.975, 5.9], [6.837, 2.4, 11.251], [8.313, 3.641, 7.869], [5.409, 9.382, 12.151], [7.976, 9.53, 10.959], [0.012, 2.103, 7.894], [0.811, 5.282, 9.578], [4.516, 6.73, 7.34], [3.172, 1.799, 6.02], [5.078, 5.465, 5.275], [3.427, 1.845, 7.632], [4.556, 5.92, 17.362], [9.715, 3.418, 10.123], [3.462, 0.288, 5.464], [4.916, 3.97, 7.587], [1.231, 0.519, 15.809], [6.842, 10.386, 10.184], [9.313, 2.744, 8.762], [0.916, 3.259, 12.706], [0.502, 9.185, 8.202], [2.832, 0.847, 19.093], [4.307, 4.41, 22.95], [1.83, 2.655, 24.708], [4.639, 6.16, 24.762], [9.889, 2.653, 24.763], [1.83, 6.157, 24.709], [5.353, 1.259, 19.537], [9.488, 9.537, 19.292], [3.196, 9.657, 23.235], [7.079, 9.658, 24.707], [5.784, 7.906, 24.337], [0.533, 4.402, 24.338], [4.307, 0.908, 22.951], [1.779, 7.908, 22.75], [0.532, 7.904, 24.337], [0.379, 2.878, 20.379], [5.745, 6.168, 20.883], [0.535, 0.903, 24.338], [8.447, 9.656, 23.235], [8.118, 0.778, 19.123], [3.022, 6.128, 21.123], [9.559, 0.904, 22.95], [3.942, 2.652, 19.203], [7.029, 7.903, 22.75], [8.18, 4.199, 18.999], [1.83, 9.655, 24.708], [2.904, 9.706, 21.062], [7.081, 6.159, 24.71], [2.731, 4.574, 18.993], [9.301, 9.734, 17.121], [7.043, 4.572, 20.645], [4.019, 4.481, 15.006], [5.351, 4.117, 19.527], [1.534, 7.938, 20.55], [1.622, 4.541, 20.691], [3.196, 6.159, 23.236], [5.782, 0.906, 24.338], [4.638, 9.656, 24.762], [7.077, 2.655, 24.707], [4.264, 9.671, 19.339], [0.463, 0.834, 13.817], [9.89, 6.154, 24.76], [1.779, 4.406, 22.752], [3.71, 2.93, 17.227], [8.446, 2.653, 23.236], [8.446, 6.154, 23.235], [4.636, 2.66, 24.763], [8.2, 8.019, 19.007], [2.932, 2.678, 21.043], [9.331, 0.952, 14.948], [9.557, 4.402, 22.951], [7.945, 2.613, 21.053], [3.196, 2.658, 23.235], [7.029, 0.906, 22.751], [0.154, 0.846, 18.769], [5.781, 4.408, 24.339], [9.216, 2.482, 19.281], [7.027, 4.408, 22.752], [8.208, 6.152, 21.117], [1.779, 0.908, 22.75], [9.558, 7.905, 22.948], [6.945, 7.847, 20.578], [8.241, 9.619, 21.093], [5.727, 9.571, 20.812], [6.88, 0.706, 20.698], [3.036, 7.877, 19.183], [4.308, 7.908, 22.949], [9.889, 9.654, 24.762], [1.531, 0.877, 20.566], [0.373, 9.71, 20.854], [4.328, 6.184, 19.46], [5.517, 7.84, 19.072], [2.215, 8.476, 16.661], [6.679, 8.386, 16.605], [6.084, 10.299, 14.578], [9.227, 6.922, 13.702], [9.4, 2.584, 17.241], [9.899, 5.996, 17.912], [0.51, 8.293, 18.782], [8.291, 6.073, 15.875], [1.725, 5.774, 16.386], [3.272, 4.758, 16.606], [10.074, 0.86, 16.69], [6.93, 7.912, 13.864], [6.144, 2.806, 13.858], [1.101, 2.873, 14.246], [3.0, 8.457, 11.913], [2.412, 3.472, 12.069], [0.534, 6.135, 20.47], [4.066, 1.396, 15.006], [6.901, 4.045, 16.279]]}, "run_times": ["melt and quench of 2 cells with the learned potential PET-MAD, 64 runs (163 atoms): 2,093 to 5,482 s each on 4 vCPUs (AMD EPYC, Intel Xeon).", "r²SCAN relaxation, 128 runs (163 atoms): 359 to 2,235 s each on 16 vCPUs (AMD EPYC, Intel Xeon).", "HSE06 single point, 4 runs (163 atoms): 521 to 1,198 s each on 16 vCPUs (AMD EPYC, Intel Xeon)."]}